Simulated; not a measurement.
{"material": "amorphous Al₆₂B₂₀Si₁₁Ca₇ oxide", "nominal_atomic_percent": {"Al": 24.6, "B": 7.94, "Ca": 2.78, "O": 60.32, "Si": 4.37}, "how_its_cells_were_made": "The learned potential PET-MAD-S 1.6 cooled 6 melts of about 98 atoms (starting temperature 3500 to 4000 K) at 97 to 110 K/ps, with its pressure corrected to DFT's, to 45% of their starting temperature, and then to 300 K in a few ps. VASP, in r²SCAN+rVV10 without spin, then relaxed each glass's atoms and volume at 0 K. Springs kept the hot anions from pairing. So fast a quench leaves more disorder than a real glass has, and the composition may really crystallise or unmix.", "cell": "Number 2 of 6. One cell's values scatter about the glass's.", "atoms_in_the_cell": {"Al": 24, "B": 8, "Ca": 3, "O": 59, "Si": 4}, "structure": {"method": "A learned potential's quench, last relaxed in r²SCAN+rVV10 by our DFT code.", "cubic_cell_side_angstrom": 10.48, "positions_angstrom": {"Al": [[2.47, 8.99, 3.73], [0.22, 0.87, 4.95], [6.74, 10.41, 8.52], [2.0, 4.67, 1.32], [1.51, 7.44, 6.98], [3.82, 6.65, 0.12], [8.09, 0.39, 4.26], [0.23, 4.96, 8.95], [1.37, 7.85, 1.5], [4.71, 0.9, 9.91], [9.5, 0.74, 7.5], [4.97, 2.33, 7.01], [9.85, 5.2, 1.05], [8.45, 4.89, 3.64], [9.97, 7.91, 4.21], [5.65, 8.87, 4.14], [4.94, 0.8, 4.81], [4.18, 2.33, 1.91], [1.63, 0.23, 8.29], [7.0, 9.56, 1.17], [2.63, 10.3, 0.75], [5.39, 4.76, 3.45], [7.9, 8.14, 8.18], [2.64, 1.55, 4.65]], "B": [[9.12, 0.67, 2.09], [7.73, 8.07, 5.44], [5.7, 7.33, 1.93], [0.17, 0.91, 0.19], [9.21, 7.78, 0.17], [6.89, 2.93, 4.65], [2.26, 8.37, 9.23], [8.99, 3.36, 7.74]], "Ca": [[9.73, 5.75, 6.24], [5.09, 7.13, 7.35], [7.31, 2.76, 1.23]], "O": [[5.97, 2.38, 5.54], [10.31, 3.75, 7.74], [4.13, 0.69, 1.14], [3.35, 7.58, 9.18], [8.54, 2.14, 7.97], [8.46, 8.91, 4.54], [9.4, 1.17, 0.83], [6.05, 8.63, 2.42], [5.54, 3.41, 2.36], [3.03, 6.69, 6.43], [2.44, 6.4, 1.2], [0.62, 4.66, 2.54], [6.4, 7.77, 5.26], [6.96, 6.53, 8.6], [1.55, 5.1, 4.95], [1.71, 0.04, 4.46], [9.21, 7.76, 9.32], [0.66, 8.37, 3.04], [5.51, 1.14, 8.2], [9.11, 0.75, 5.7], [8.32, 8.48, 0.9], [4.1, 9.58, 4.49], [0.47, 7.75, 5.66], [2.85, 3.38, 1.89], [4.85, 2.6, 10.38], [6.42, 10.41, 4.6], [6.22, 8.84, 8.05], [5.29, 7.35, 0.65], [1.6, 8.75, 10.36], [4.13, 4.98, 4.62], [6.34, 0.03, 10.3], [8.07, 4.43, 7.55], [1.22, 0.8, 0.99], [2.93, 7.27, 3.93], [3.71, 1.45, 6.09], [0.77, 6.25, 7.99], [8.5, 4.54, 1.93], [7.77, 0.29, 2.24], [0.21, 0.73, 9.3], [9.05, 5.1, 9.8], [8.39, 10.0, 8.12], [0.76, 0.78, 6.86], [5.78, 6.3, 2.76], [1.17, 2.51, 4.47], [4.79, 3.78, 7.92], [0.79, 4.52, 0.05], [1.8, 8.9, 8.0], [4.0, 1.66, 3.59], [4.02, 5.04, 10.06], [2.75, 9.04, 1.97], [9.77, 0.64, 3.28], [3.06, 0.32, 9.37], [7.67, 2.17, 3.89], [6.62, 4.23, 9.83], [6.9, 4.34, 4.43], [9.02, 6.45, 4.08], [10.19, 6.99, 0.9], [9.65, 4.01, 4.63], [8.35, 7.59, 6.55]], "Si": [[2.94, 6.03, 4.92], [5.02, 3.94, 9.51], [7.64, 5.15, 8.96], [0.68, 4.05, 4.07]]}}, "density": {"method": "The volume that VASP's r²SCAN+rVV10 gave after the learned potential's quench.", "known_error": "It was 4% from the measured density (root mean square) in 45 oxide glasses and dense films.", "g_per_cm3": 2.76}, "thermal_conductivity": {"method": "Calculated by the harmonic theory of Allen and Feldman, in r²SCAN+rVV10 without spin, by our plane-wave PAW DFT code. That relaxed the cell's atoms again at its volume, to 0.003 eV/Å, and found its force constants by perturbation theory, at 500 eV and Γ. They were interpolated to 4×4×4 wavevectors, with the long-ranged forces of the Born charges. A mode's diffusivity sums its couplings to the others by the heat flux, and we gave that sum's delta function a Gaussian's standard deviation of 1.6 meV, which is four spacings of the lower half of the modes. The modes have Bose–Einstein statistics, and the structure is frozen at every temperature. Anharmonicity, the long free paths of sound waves, any electrons' heat and a film's interfaces are left out.", "known_error": "It usually reads low, and it failed its check on films. For about 55 bulk oxide glasses at room temperature, it gave a median 0.8 of the measured value, and 0.65 to 1.1 for eight in ten. About a quarter of those were measured as diffusivities, which we multiplied by our own heat capacities. For 19 oxide and nitride films the median was 0.8 too, but that range was 0.5 to 1.6, and it predicted the changes between one laboratory's films no better than assuming none. In–Zn and In–Ga–Zn oxides read 0.45 to 0.75, and no oxide of Hf or Zr could be checked. Other temperatures are nearly unchecked, and the cold values can be much lower still, as Si₃N₄'s was at 100 K.", "at_300_k_w_per_m_k": 1.07, "along_x_y_and_z_at_300_k_w_per_m_k": [1.09, 1.04, 1.09], "by_temperature_w_per_m_k": {"100 K": 0.475, "150 K": 0.703, "200 K": 0.869, "250 K": 0.988, "300 K": 1.07, "400 K": 1.19, "500 K": 1.25, "600 K": 1.29}}, "dielectric_response": {"method": "Perturbation theory in r²SCAN+rVV10 by our DFT code, on a shifted 2×2×2 mesh, with the ions' part from the harmonic modes at Γ. One soft mode can dominate that part in a cell.", "known_error": "These weren't themselves checked against measurements. In 356 oxide cells both constants were a median 2% above those of a method in VASP, whose static constant erred by about 25% against measured oxides. That one was 1.6 to 1.8 times too high for five of nine films with much La or Zr, and only 0.4 to 0.6 of the four highest measured constants, those of Nb₂O₅, SrTa₂O₆, LaLuO₃ and a bismuth borate.", "electronic_dielectric_constant": 2.6, "static_dielectric_constant": 7.02, "mean_born_charges_e": {"Al": 2.73, "B": 2.11, "Ca": 2.37, "O": -1.73, "Si": 3.15}}, "run_times": ["r²SCAN+rVV10 relaxation, perturbation theory with a field and Allen–Feldman sums in our DFT code (98 atoms): 345 s on 16 vCPUs (AMD EPYC)."]}